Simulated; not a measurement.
{"formula": "CuP15", "space_group": "P-1", "property": "surface energy and band edges", "of": {"face": "(1 -1 0)", "termination": "P, with P at 0.09 Å, P at 0.21 Å, 2 P at 0.40 Å, P at 0.56 Å and P at 1.84 Å beneath it as cut"}, "method": {"name": "r²SCAN+rVV10 on a slab, with HSE06 for the band edges that are marked so", "program": "dft", "known_error": "In our tests on ten faces, ionisation energies were on average 0.4 eV off in HSE06 and 0.8 in r²SCAN, and up to 1.1 and 1.7 too low (MgO), and seven faces' affinities 0.3 and 0.4 eV off on average, and up to 0.9 and 1.2; the surface energy is untested."}, "notes": ["Layers, chains or molecules can stay where the learned potential left them, with forces under the limit, so the outer atoms' moves are unsure.", "The cut isn't flat, but goes round some atoms.", "The cut breaks 2.0 Cu–P (2.36 Å) bonds per nm², for the two new faces together.", "The slab is bare and stoichiometric. A learned potential (PET-OMat) chose its cut and starting positions, from which r²SCAN+rVV10 relaxed it, with its middle held. A reconstruction may have been missed.", "The remaining notes are on the crystal's structure and ground state.", "The gap in r²SCAN+rVV10 is typically 20 to 30% too narrow, by our tests."], "caution": "Some of these results are doubtful; see the notes after them.", "values": {"surface_energy_J_per_m2": 0.2, "ionisation_energy_eV": 5.56, "electron_affinity_eV": 4.27, "ionisation_energy_hse06_eV": 5.83, "electron_affinity_hse06_eV": 4.04, "gap_at_face_eV": 1.29, "tensile_surface_stress_averaged_over_directions_N_per_m": 0.0, "outer_atoms_move_out_from_slab_middle_A": {"P": 0.14}}, "structure": {"cell": {"a": 6.981, "b": 8.866, "c": 10.96, "alpha": 101.86, "beta": 97.26, "gamma": 105.4}, "sites": [["Cu", "2i", 0.129, 0.2741, 0.4928], ["P", "2i", 0.0593, 0.4493, 0.2167], ["P", "2i", 0.0404, 0.8353, 0.3623], ["P", "2i", 0.1047, 0.658, 0.6455], ["P", "2i", 0.111, 0.2277, 0.841], ["P", "2i", 0.161, 0.837, 0.0756], ["P", "2i", 0.1881, 0.0902, 0.1617], ["P", "2i", 0.1862, 0.4904, 0.8987], ["P", "2i", 0.2466, 0.6822, 0.3429], ["P", "2i", 0.2557, 0.0893, 0.3668], ["P", "2i", 0.2947, 0.8848, 0.7806], ["P", "2i", 0.3278, 0.5299, 0.6034], ["P", "2i", 0.4063, 0.7825, 0.205], ["P", "2i", 0.4457, 0.5481, 0.8], ["P", "2i", 0.4755, 0.1925, 0.1055], ["P", "2i", 0.4592, 0.9913, 0.6473]], "relaxed_in": "r²SCAN+rVV10", "starting_structure": "a guess, made by putting other elements into another crystal's structure, and relaxing or resizing it with learned potentials", "slab": {"atoms": 96, "thickness_A": 18.4, "surface_cell": {"a": 9.72, "b": 10.96, "gamma": 106.2}}}, "ground_state": {"method": "r²SCAN+rVV10", "program": "dft", "energy_above_hull_meV_per_atom": 30, "magnetic_order": "none"}, "notes_on_the_results": {"notes": ["Relaxing moves Cu atoms by up to 1.3 Å, so the values are of a face that has rearranged, and may no longer end as it was cut.", "Another cut of this face gives 0.23 J/m²."]}, "run_times": {"this_property": ["The learned potential PET-OMat, first guess at the structure, which DFT may not use (32 atoms): 13 s on 4 vCPUs (AMD EPYC).", "The learned potential PET-OMat, screening and relaxations of candidate slabs, 3 runs (at most 128 atoms): from 82 s (1 face) to 11 min (14 faces) on 16 vCPUs, summing to 15 min.", "r²SCAN+rVV10 relaxation in a fixed cell, 9 runs (cell with vacuum): from 29 s (32 atoms, 6 k-points, 8 steps) to 1.7 min (96 atoms, 4 k-points, 9 steps) on 16 vCPUs (Intel Xeon), summing to 9.4 min.", "r²SCAN+rVV10 single point, 16 runs: from 9 s (32 atoms, 3×3×3 k-mesh) to 97 s (128 atoms, 6 k-points, cell with vacuum) on 16 vCPUs (Intel Xeon), summing to 8.7 min.", "r²SCAN+rVV10 single point with band energies, 6 runs: from 8 s (32 atoms, 18 k-points, bands at 1 k-point) to 3.1 min (128 atoms, 6 k-points, bands at 14 k-points, cell with vacuum) on 16 vCPUs (Intel Xeon), summing to 8.5 min.", "HSE06 single point with band energies (32 atoms, 16 k-points, bands at 8 k-points): 53 s on 32 vCPUs (AMD EPYC).", "HSE06 single point, 4 runs (cell with vacuum): from 38 s (32 atoms, 4 k-points) to 3.1 min (64 atoms, 4 k-points) on 16 vCPUs (Intel Xeon), summing to 7.9 min.", "Together these used 14 vCPU-hours.", "These runs were for 5 cuts of its faces together."]}}